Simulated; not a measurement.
{"formula": "Li3Cr2VO6", "space_group": "C2/m", "property": "band gap", "method": {"name": "HSE06, without phonons or spin–orbit coupling", "program": "dft", "known_error": "In our tests on 44 magnetic insulators of 3d metals, HSE06 missed the measured gap, mostly an edge of absorption, by 0.7 eV on average, and was usually too wide."}, "notes": ["Whether the gap is direct is judged in the zone of the magnetic cell, which is twice as large as the crystal's primitive cell and folds its bands.", "Excitations within a partly filled d shell can absorb light far below this gap.", "The remaining notes are on the crystal's structure and ground state.", "r²SCAN+U can choose the wrong magnetic order, or give one to a crystal that really has none."], "values": {"band_gap_eV": 3.0, "gap_type": "indirect", "least_direct_gap_eV": 3.16, "sizes_of_the_largest_moments_within_atomic_spheres_μB": {"Cr": 2.44, "V": 1.51}}, "structure": {"cell": {"a": 12.779, "b": 2.917, "c": 5.846, "beta": 104.15}, "sites": [["Li", "2a", 0, 0, 0], ["Li", "4i", 0.3306, 0, 0.6653], ["Cr", "4i", 0.3328, 0, 0.1667], ["V", "2c", 0, 0, 0.5], ["O", "4i", 0.1646, 0, 0.5989], ["O", "4i", 0.1715, 0, 0.0687], ["O", "4i", 0.4952, 0, 0.2611]], "relaxed_in": "r²SCAN+U (U = 1 eV on Cr and 1 eV on V)", "starting_structure": "a calculated one from the Materials Project"}, "ground_state": {"method": "r²SCAN+U", "program": "dft", "energy_above_hull_meV_per_atom": 2, "band_gap_eV": 1.49, "magnetic_order": "antiferromagnetic"}, "run_times": {"this_property": ["HSE06 single point with band energies (24 atoms, 40 k-points, bands at 6 k-points, spin-polarised): 80 s on 16 vCPUs (Intel Xeon)."]}}